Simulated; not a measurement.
{"formula": "Gd2Mo3O12", "space_group": "P-42_1m", "property": "lattice thermal conductivity", "of": {"temperature_K": 300}, "method": {"name": "the phonons' Boltzmann equation by relaxation times, with three-phonon and isotope scattering but none by spins, and wave-like tunnelling between branches, on forces from r²SCAN", "program": "The DFT code and phono3py 4.13, with our own scripts for the force constants", "known_error": "In our tests near 300 K, some in PBEsol, crystals that were too anharmonic for this method or had imaginary modes came out at 0.3 to 4 times the measured value."}, "notes": ["The crystal is taken as perfectly ordered, and any mixing of its elements on one kind of site, as in a solid solution, would usually lower the conductivity, and greatly if their masses differ widely.", "The remaining notes are on the crystal's structure and ground state.", "A real form can lie above another if it is made at high pressure or temperature. DFT can also misrank two forms, as r²SCAN puts rutile above anatase, and hcp Co above bcc.", "In a wide-gap oxide of Ti, V, Nb, Ta, Mo or W, the gap in r²SCAN is typically 0 to 15% below the measured edge of absorption, by our tests.", "r²SCAN can choose the wrong magnetic order, or give one to a crystal that really has none."], "caution": "Some of these results are doubtful; see the notes after them.", "structure": {"cell": {"a": 7.436, "c": 10.67}, "sites": [["Gd", "4e", 0.1874, 0.6874, 0.2616], ["Mo", "2a", 0, 0, 0], ["Mo", "4e", 0.2075, 0.7075, 0.6445], ["O", "4e", 0.1952, 0.6952, 0.4807], ["O", "4e", 0.3725, 0.8725, 0.6899], ["O", "8f", 0.0021, 0.2255, 0.7038], ["O", "8f", 0.0404, 0.8113, 0.0958]], "relaxed_in": "r²SCAN", "starting_structure": "a calculated one from the Materials Project"}, "values": {"conductivity_W_per_m_K": null}, "ground_state": {"method": "r²SCAN", "program": "dft", "energy_above_hull_meV_per_atom": 10, "magnetic_order": "antiferromagnetic", "kind_of_order_is_decided_in_this_method": false}, "notes_on_the_results": {"notes": ["The conductivity isn't settled, since the fitted force constants give imaginary phonons, among them one of 43i cm⁻¹ at A (in the Brillouin zone of P-42_1m), with 86% of its kinetic energy on O and 11% on Mo, so the crystal is probably unstable at 0 K in this method.", "With the imaginary modes simply left out, phono3py gives 0.79 W/(m K) at 300 K, as a mean over directions, with principal values from 0.71 to 0.83. That is by relaxation times and tunnelling, and without four-phonon scattering. It may be far off, and counts as no value. In our test in DFT, five real crystals with modes of up to 110i cm⁻¹ came out at 0.3 to 1.9 times their measured conductivities.", "The forces are those of the antiferromagnetic state that was calculated, at 0 K. Its spins then have less symmetry than the crystal, so the fit averages the force constants over their domains, and misses the harmonic forces by 0.1%. Heat that the spins carry is left out, and so is their scattering of phonons. That scattering would lower the lattice's part, above all where the spins are disordered. In our test at 300 K, MnF₂, MnO and MnTe, and NiO and Fe₂O₃ with a U, came out at 0.7 to 1.4 times their measured conductivities, but Cr₂O₃ at 3.4 times.", "Its harmonic spectrum, by frozen waves, isn't settled, since shifts of the atoms by about 0.003 Å changed the energy or the moments by more than harmonic forces allow. So its stability isn't known, and the same may have spoilt the numbers here.", "The remaining notes are on the crystal's structure and ground state.", "The crystal lies 10 meV per atom above another structure of this formula, a measured one (COD 4002087) in space group C2/c.", "The magnetic order is undecided, since the lowest states are too close to rank with confidence."]}, "run_times": {"this_property": ["Drawing of randomly displaced supercells: 2 s on 4 vCPUs (Intel Xeon).", "r²SCAN single point, 48 runs (spin-polarised): from 63 s (102 atoms, 2 k-points) to 22 min (170 atoms, 4 k-points) on 16 vCPUs, summing to 4.4 h.", "PBEsol+U single point, 2 runs (34 atoms, spin-polarised): 31 s (3×3×3 k-mesh) and 2.6 min (72 k-points) on 16 vCPUs (AMD EPYC).", "PBEsol+U relaxation (34 atoms, 3×3×3 k-mesh, spin-polarised, 5 steps): 1.7 min on 16 vCPUs (AMD EPYC).", "PBEsol+U single point with band energies, 2 runs (34 atoms, 72 k-points, spin-polarised): 1.9 min (bands at 40 k-points) and 2.4 min (bands at 54 k-points) on 16 vCPUs (AMD EPYC).", "PBEsol+U DFPT permittivity and Born charges with their ground state (34 atoms, 3×3×3 k-mesh, 4×4×4 k-mesh for the field's response in a reduced basis, spin-polarised): 7.6 min on 16 vCPUs (AMD EPYC).", "phono3py, harmonic phonons, after a fit of force constants to given forces (34 atoms, 125 q-points): 2.2 min on 16 vCPUs (Intel Xeon).", "phono3py, phonon Boltzmann transport by relaxation times with three-phonon scattering, after a fit of force constants to given forces (34 atoms, 125 q-points): 2.7 min on 16 vCPUs (Intel Xeon).", "Together these used 76 vCPU-hours."]}}